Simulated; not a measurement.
{"formula": "K2CuAs", "space_group": "Cmcm", "property": "refractive index and optical absorption", "method": {"name": "r²SCAN+rVV10 by independent particles, moved to HSE06's gap, without excitons, local fields, phonons or spin–orbit coupling", "program": "dft", "known_error": "In our tests on 54 crystals with direct gaps over 1.2 eV, it missed the refractive index measured below the gap by 3% on average, while Abbe numbers were about a quarter too high, and absorption near the edge was often only half the measured."}, "notes": ["The onsets share the error of HSE06's gap. In our tests on 80 compounds of Cu or Ag, HSE06 missed the measured gap by 0.35 eV on average, and was usually too narrow.", "The remaining notes are on the crystal's structure and ground state.", "The gap in r²SCAN+rVV10 is typically 20 to 30% too narrow, by our tests."], "caution": "Some of these results are doubtful; see the notes after them.", "values": {"refractive_index_at_long_wavelengths": 2.47, "electronic_permittivity": 6.09, "refractive_index_at_589_nm": 2.92, "refractive_index_at_589_nm_by_polarisation": {"along a": 2.52, "along b": 2.96, "along c": 3.24}, "birefringence_at_long_wavelengths": 0.387, "birefringence_at_589_nm": 0.717, "abbe_number": null, "onset_of_direct_absorption_at_1_per_μm_eV": 2.28, "onset_above_band_gap_eV": 0.4, "onset_of_direct_absorption_at_10_per_μm_eV": 2.59, "direct_absorption_at_589_nm_per_μm": 0.39, "efficiency_of_an_ideal_solar_cell_0.5_μm_thick_by_direct_absorption_percent": 15.6}, "structure": {"cell": {"a": 9.944, "b": 7.527, "c": 5.786}, "sites": [["K", "8g", 0.169, 0.3544, 0.25], ["Cu", "4a", 0, 0, 0], ["As", "4c", 0, 0.7589, 0.25]], "relaxed_in": "r²SCAN+rVV10", "starting_structure": "a calculated one from the Materials Project"}, "ground_state": {"method": "r²SCAN+rVV10", "program": "dft", "energy_above_hull_meV_per_atom": 0, "magnetic_order": "none"}, "notes_on_the_results": {"notes": ["Every transition is moved up by 0.60 eV, which makes the least direct gap 2.02 eV, as in HSE06. The band gap in HSE06 is 1.88 eV, and without phonons nothing is absorbed between the two.", "The transition across r²SCAN+rVV10's least direct gap, at Γ, is weak: its Kane energy 2|p|²/m is 0.26 eV, as a mean over polarisations (0.77 along a, 0.00 along b and 0.00 along c). The first transition at that point whose mean Kane energy is 1 eV or more lies 0.27 eV higher.", "Some polarisation reaches 1 per μm at 2.07 eV, and at 2.51 eV all of them do, a spread of 0.44 eV. By axis, it is first reached at 2.07 eV along a, 2.51 eV along b and 2.28 eV along c.", "Up to 9 eV, the mean ε₂, smoothed, has peaks of 8.3 at 2.9 eV and 11 at 3.9 eV.", "Light of 589 nm lies above the direct gap, so the index there is the real part of a complex one, which we haven't tested and which can change fast with the wavelength. The mean index rises by 0.5837 from 656 to 486 nm, for an Abbe number of 3.3, which doesn't count, since the crystal absorbs at or near those wavelengths.", "Sunlight (AM1.5G) offers 17.5 mA/cm² above the band gap of 1.88 eV, of which a film 500 nm thick on a mirror, with no reflection at its front, absorbs 10.8 by direct transitions. With only the radiative loss of a perfect absorber with that gap, a film's efficiency would be 15.6%."]}, "run_times": {"this_property": ["HSE06 single point with band energies (8 atoms, 105 k-points, bands at 6 k-points): 35 s on 16 vCPUs (AMD EPYC).", "r²SCAN+rVV10 single point with independent-particle optics, 2 runs (8 atoms, 105 k-points): 21 s (1 k-point for the optics, 13 empty bands) and 2.2 min (40 empty bands) on 4 vCPUs (AMD EPYC).", "Together these used 19 vCPU-minutes."]}}